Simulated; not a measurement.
{"formula": "YMnRuGe2", "space_group": "I-4m2", "property": "surface energy and work function", "of": {"face": "(1 0 1)", "terminations": ["half a plane of Y, with Mn at 0.94 Å beneath it as cut", "half a plane of Y, with Ru at 0.94 Å beneath it as cut"]}, "method": {"name": "r²SCAN on a slab", "program": "dft", "known_error": "In our r²SCAN tests on four faces of Fe and Ni, work functions were 0.25 to 1.0 eV too low, and Fe's mean surface energy matched measurement; other magnets' are untested."}, "notes": ["The slab was started in the crystal's magnetic order, and no other was tried at the face.", "The surface stress is rough: in our test on one face of a metal, it went from 0.8 to 1.9 N/m with the mesh and the thickness.", "The moments are sizes, for each element's outermost atoms, however deep those lie. Each is within a sphere whose radius is about 0.4 of its atom's shortest bond, so a change in that bond at the face changes the value by that alone.", "The cut leaves half of one plane on each side, and a face that ends in a whole plane can have very different values.", "The cut breaks 17.3 Y–Ge (3.11 Å), 8.7 Mn–Ru (2.85 Å), 8.7 Y–Mn (3.36 Å), 8.7 Y–Ru (3.36 Å), 4.3 Mn–Ge (2.46 Å) and 4.3 Ru–Ge (2.46 Å) bonds per nm², for the two new faces together.", "The slab's two sides differ, so its energy and stress are their means, and any pair of numbers is in the order of the terminations.", "The slab is bare and stoichiometric. A learned potential (PET-OMat) chose its cut and starting positions, from which r²SCAN relaxed it, with its middle held. A reconstruction may have been missed, and no other thickness was tried.", "The remaining notes are on the crystal's structure and ground state.", "r²SCAN can give a metal moments that are too large, or that the real one lacks, and can choose the wrong order."], "values": {"mean_surface_energy_J_per_m2": 1.83, "work_function_eV": [3.45, 3.61], "mean_tensile_surface_stress_averaged_over_directions_N_per_m": -0.1, "outer_atoms_move_out_from_slab_middle_A": [{"Y": -0.28}, {"Y": -0.28}], "moment_within_spheres_of_topmost_atoms_μB": [{"Mn": 3.56}, {"Mn": 3.32}], "their_moment_within_spheres_in_the_crystal_μB": [{"Mn": 3.26}, {"Mn": 3.26}]}, "structure": {"cell": {"a": 4.024, "c": 10.745}, "sites": [["Y", "2a", 0, 0, 0], ["Mn", "2c", 0, 0.5, 0.25], ["Ru", "2d", 0, 0.5, 0.75], ["Ge", "4e", 0, 0, 0.382]], "relaxed_in": "r²SCAN", "starting_structure": "a calculated one from the Alexandria database", "slab": {"atoms": 30, "thickness_A": 11.3, "surface_cell": {"a": 4.02, "b": 11.47, "gamma": 90.0}}}, "ground_state": {"method": "r²SCAN", "program": "dft", "energy_above_hull_meV_per_atom": 0, "magnetic_order": "ferromagnetic"}, "notes_on_the_results": {"notes": ["Another cut of this face gives 1.73 J/m², as the mean of its two sides."]}, "run_times": {"this_property": ["The learned potential PET-OMat, first guess at the structure, which DFT may not use (5 atoms): 8 s on 4 vCPUs (AMD EPYC).", "The learned potential PET-OMat, screening and relaxations of candidate slabs, 3 runs (at most 96 atoms): from 30 s (1 face) to 1.9 min (13 faces) on 16 vCPUs (Intel Xeon), summing to 3.1 min.", "r²SCAN relaxation in a fixed cell, 7 runs (spin-polarised, cell with vacuum): from 19 s (10 atoms, 81 k-points, 4 steps) to 3.8 min (40 atoms, 25 k-points, 5 steps) on 16 vCPUs (AMD EPYC), summing to 11 min.", "r²SCAN single point, 14 runs (spin-polarised): from 28 s (10 atoms, 196 k-points, cell with vacuum) to 4.3 min (40 atoms, 49 k-points, cell with vacuum) on 16 vCPUs, summing to 23 min.", "Together these used 9.7 vCPU-hours.", "These runs were for 7 cuts of its faces together."]}}